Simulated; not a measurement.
{"film": "organosilicate glass (SiCOH) with one methyl group to each Si", "guest": "Ti", "method": "Plane-wave PAW DFT in our DFT code, at Γ, in fixed periodic cells with one added atom of the guest. Many starts were proposed by a learned potential, and r²SCAN found every structure here, with a cutoff of 330 eV, coarse grids and a held total spin. Energies are single points at those structures, with a free spin and the program's search for lower electronic states, in r²SCAN, r²SCAN+rVV10 and PBEsol at 570 eV, and in HSE06 and DD-PBE0 at 510 eV. (The cutoffs are smooth, and the program's warnings quote their upper ends, 10% higher.) Another method may prefer another site, spin or path than r²SCAN's. DD-PBE0 is PBE0 with 1/ε∞ of exact exchange, here 0.47. A full shell with a wide gap was tested for a magnetic state only in r²SCAN. There is no spin–orbit coupling, and no thermal or zero-point term. A cell's highest filled and lowest empty Kohn–Sham levels are given where they lie at the guest, shifted for its images, which can put them outside the gap.", "cells": "The film is modelled by 5 periodic cells, with no surface, which were chosen from 12 for a low energy and a wide gap. Each was built from chosen groups, with no dangling bond, by Wooten, Winer and Weaire's bond switching on our own rough springs, at a chosen 1.3 g/cm³, so its chemistry is assumed, and a deposited film has more defects. The learned potential PET-MAD-S 1.6 then relaxed each, with or without a brief anneal, and kept whichever of 70 or more local disturbances lowered it, and r²SCAN+rVV10 relaxed it to zero stress. This record uses 3 of them.", "check_against_measurements": "We found no measured energy of solution or charge level to check these against. Ten ions' bonds in silica, two silicate glasses and As₂Se₃ were a mean of 3.7% from those in X-ray absorption, and mostly too long, which missed our mark of 3%. The measured ions have compensating charges nearby, which these lack, and six are in a glass of another composition.", "known_errors": "Cells scatter by a median 0.14 eV, and in 10 trials another seed's first search moved the stablest energy by a mean of 0.15 eV (each about 6% of a typical one), and at worst by 0.65 eV. In cells four times as large, 9 energies at charge +1 moved by a mean of 0.02 eV (about 1%), 16 at +2 by 0.10 eV (2%), and 10 at higher charges by 0.25 eV (5%), and at worst by 0.53 eV. About a tenth of charged sites have a potential that is centred away from the guest, and can be further off. VASP's r²SCAN, at the same structures, differed from 21 energies of solution by a mean of 0.04 eV (1.5%). A search twice as hard found a site over 0.1 eV lower for 16 of 81 charges, and ended that much higher for 3. Real films have rarer and deeper sites, and other defects, than a few small cells do, and their density may differ.", "film_alone": {"atoms_in_a_cell": {"Si": 22, "C": 22, "O": 33, "H": 66}, "density_g_per_cm3": 1.5, "r²SCAN_permittivity_at_Γ_as_a_median_of_three_cells": {"static": 3.07, "optical": 2.14}, "gap_at_Γ_eV": {"r²SCAN": 6.06, "r²SCAN+rVV10": 5.91, "PBEsol": 5.47, "HSE06": 6.88, "DD-PBE0": 9.55}}, "definitions": "An energy of solution is that of moving one atom from its own crystal (hcp Ti, relaxed in each semilocal method on a dense mesh), or from the vacuum, to the lowest site found in a cell. Any electrons go to or from the middle of that method's gap. A real contact sets another Fermi level, and each eV higher adds the charge × 1 eV, so a negative energy needn't mean that the metal dissolves. A charge is the whole cell's, and needn't be the guest's oxidation state. Its images are corrected by Kumagai and Oba's scheme. Charges from 0 to +2 were tried. A learned potential relaxed over 100 starts in a cell, in its voids and its bonds, and at each charge r²SCAN relaxed the lowest few and some others. The guest replaces no atom, so a slow reaction with the film could end lower. A charge has values only if r²SCAN leaves no loose electron, hole or spin in the film in at least half of the cells, though the film's own bonds may take up or give a pair of electrons. A level under 0 or over the gap lies in a band. Two of the film's atoms count as bonded up to 0.33 Å over their covalent radii's sum, unless both are Si, Ge, B or P and they share two or more N, O or C neighbours. A bond is listed as broken or made only if their distance also changes by over 0.5 Å, and a metal's contacts with metals, Si or Ge aren't listed.", "stablest_charge_at_mid-gap": {"r²SCAN": "+1", "r²SCAN+rVV10": "+1", "PBEsol": "0", "HSE06": "+1", "DD-PBE0": "+2"}, "its_mean_energy_of_solution_eV": {"from_its_crystal": {"r²SCAN": 1.67, "r²SCAN+rVV10": 1.54, "PBEsol": 2.15}, "from_the_free_atom": {"r²SCAN": -2.97, "r²SCAN+rVV10": -3.33, "PBEsol": -3.67, "HSE06": -2.86, "DD-PBE0": -3.11}}, "references'_moments_μB": {"the_free_atom": {"r²SCAN": 4.0, "r²SCAN+rVV10": 4.0, "PBEsol": 4.0, "HSE06": 2.0, "DD-PBE0": 2.0}}, "mean_charge_levels_over_the_valence_edge_eV": {"r²SCAN": {"+2/+1": 2.29, "+1/0": 3.14}, "r²SCAN+rVV10": {"+2/+1": 2.28, "+1/0": 3.14}, "PBEsol": {"+2/+1": 1.82, "+1/0": 2.73}, "HSE06": {"+2/+1": 3.14, "+1/0": 3.98}, "DD-PBE0": {"+2/+1": 5.04, "+1/0": 5.94}}, "methods_agree_on": {"the_stablest_charge": false, "the_sign_from_its_crystal": true, "the_sign_from_the_free_atom": true}, "by_charge": {"0": {"mean_from_its_crystal_eV": {"r²SCAN": 1.79, "r²SCAN+rVV10": 1.73, "PBEsol": 2.15}, "mean_from_the_free_atom_eV": {"r²SCAN": -2.86, "r²SCAN+rVV10": -3.15, "PBEsol": -3.67, "HSE06": -2.32, "DD-PBE0": -1.67}, "r²SCAN_lowest_sites": {"cell 1": {"from_its_crystal_eV": 1.36, "film's_bonds_changed": {"broken": {"Si–O": 3, "C–H": 2}, "made": {"Si–H": 2, "Si–C": 1}}, "neighbours_Å": "O 1.80, O 1.80, O 1.82, C 2.09", "guest's_Bader_charge_e": 2.22, "cell's_moment_μB": 0, "highest_filled_level": {"over_the_film's_valence_edge_eV": 0.33, "share_on_the_guest": 0.18}, "lowest_empty_level": {"over_the_film's_valence_edge_eV": 4.48, "share_on_the_guest": 0.76}, "atoms_within_3.6_Å_of_the_guest_xyz": "O 0.49 -1.73 -0.07; O 1.47 1.04 -0.08; O -1.28 0.43 1.21; C -0.91 0.26 -1.87; H -1.26 -0.74 -2.14; H -1.75 0.94 -1.75; H 0.73 -0.64 2.70; H 1.57 0.91 2.52; Si 0.38 0.92 -2.98; H 1.65 0.20 -2.79; Si 1.07 -2.89 -1.06; C 1.66 -0.11 2.92; Si 2.50 2.31 -0.15; H -1.56 3.03 -0.27; Si -2.38 0.95 2.30; H 2.47 -0.60 2.39; H -3.40 -0.64 -0.65"}, "cell 2": {"from_its_crystal_eV": 2.62, "film's_bonds_changed": {"broken": {"C–H": 1}}, "neighbours_Å": "H 1.80, O 2.21, C 2.24, O 2.40, O 2.56", "guest's_Bader_charge_e": 1.38, "cell's_moment_μB": 2.0, "guest's_Hirshfeld_moment_μB": 1.76, "highest_filled_level": {"over_the_film's_valence_edge_eV": 4.37, "share_on_the_guest": 0.79}, "lowest_empty_level": {"over_the_film's_valence_edge_eV": 5.94, "share_on_the_guest": 0.7}, "atoms_within_3.6_Å_of_the_guest_xyz": "H 1.47 -0.68 0.79; O -1.44 -0.54 1.60; C 0.38 0.99 -1.97; O -0.94 2.21 0.04; O -0.83 -2.42 0.04; H 1.47 1.02 -2.00; H -2.22 -0.56 -1.74; H 0.00 0.53 -2.88; H -2.80 0.74 -0.69; Si -0.33 2.56 -1.49; Si -1.90 -2.09 1.24; H 0.97 0.73 3.01; Si -1.47 0.43 2.97; C -3.11 -0.07 -1.35; H 2.12 -1.03 -2.59"}, "cell 3": {"from_its_crystal_eV": 1.38, "film's_bonds_changed": {"broken": {"Si–O": 3, "C–H": 1}, "made": {"Si–C": 1, "Si–H": 1}}, "neighbours_Å": "O 1.78, O 1.80, O 1.82, Si 2.61", "guest's_Bader_charge_e": 2.02, "cell's_moment_μB": 0, "highest_filled_level": {"over_the_film's_valence_edge_eV": 1.62, "share_on_the_guest": 0.35}, "lowest_empty_level": {"over_the_film's_valence_edge_eV": 4.46, "share_on_the_guest": 0.77}, "atoms_within_3.6_Å_of_the_guest_xyz": "O -0.05 -1.59 0.81; O 1.19 1.18 0.65; O -1.73 0.49 -0.27; Si 1.42 -0.30 -2.17; Si -3.05 -0.03 0.56; Si 0.54 -3.09 0.62; H 2.81 -0.34 -1.64; H 1.39 2.19 -2.12; O -2.63 -0.09 2.13; C 1.12 1.44 -2.86; H -1.70 -1.91 -2.24; Si 2.39 2.17 1.13; H 0.07 1.59 -3.11; O 1.90 -2.97 -0.25"}}}, "+1": {"mean_from_its_crystal_eV": {"r²SCAN": 1.67, "r²SCAN+rVV10": 1.54, "PBEsol": 2.16}, "mean_from_the_free_atom_eV": {"r²SCAN": -2.97, "r²SCAN+rVV10": -3.33, "PBEsol": -3.67, "HSE06": -2.86, "DD-PBE0": -2.84}, "r²SCAN_lowest_sites": {"cell 1": {"from_its_crystal_eV": 1.43, "charge_correction_in_that_eV": 0.54, "film's_bonds_changed": {"broken": {"C–H": 1}}, "neighbours_Å": "H 1.72, C 2.11, O 2.14, O 2.15, O 2.31, O 2.34", "guest's_Bader_charge_e": 1.79, "cell's_moment_μB": 1.0, "guest's_Hirshfeld_moment_μB": 0.91, "highest_filled_level": {"over_the_film's_valence_edge_eV": 1.82, "share_on_the_guest": 0.81}, "lowest_empty_level": {"over_the_film's_valence_edge_eV": 3.29, "share_on_the_guest": 0.78}, "atoms_within_3.6_Å_of_the_guest_xyz": "H -0.97 0.77 1.19; C 0.58 -1.15 1.67; O 1.68 1.31 -0.21; O -1.47 -1.02 -1.20; O -1.28 1.43 -1.29; O 1.72 -0.92 -1.30; H -0.38 -1.42 2.11; H 1.05 -2.07 1.29; Si 2.79 0.30 -0.97; Si -2.33 0.27 -1.83; Si 1.49 2.96 0.18; Si -1.37 -2.69 -1.45; Si -1.35 3.05 -0.86; Si 1.65 -0.52 3.01; O 0.16 -2.93 -1.91; O 0.21 3.45 -0.67; Si 1.72 -2.51 -1.83"}, "cell 2": {"from_its_crystal_eV": 1.98, "charge_correction_in_that_eV": 0.57, "film's_bonds_changed": {"broken": {"C–H": 1}}, "neighbours_Å": "H 1.71, C 2.07, O 2.14, O 2.16, O 2.24", "guest's_Bader_charge_e": 1.76, "cell's_moment_μB": 1.0, "guest's_Hirshfeld_moment_μB": 0.93, "highest_filled_level": {"over_the_film's_valence_edge_eV": 1.55, "share_on_the_guest": 0.82}, "lowest_empty_level": {"over_the_film's_valence_edge_eV": 3.31, "share_on_the_guest": 0.76}, "atoms_within_3.6_Å_of_the_guest_xyz": "H 0.22 -1.69 -0.12; C -1.24 -0.01 1.66; O 2.13 0.21 0.08; O -0.97 0.12 -1.93; O 0.72 1.75 -1.19; H -0.62 -0.56 2.39; H -2.10 -0.64 1.41; Si 2.34 1.58 -0.85; Si -0.42 1.64 -2.42; Si -1.66 1.64 2.29; Si -2.00 -1.17 -2.32; H 1.69 -0.94 -2.74; H 1.65 -1.94 2.22; Si 3.16 -1.11 0.44; O -0.24 2.44 2.36; H -2.90 -1.87 -0.13"}, "cell 3": {"from_its_crystal_eV": 1.6, "charge_correction_in_that_eV": 0.53, "film's_bonds_changed": {"broken": {"C–H": 1}}, "neighbours_Å": "H 1.73, O 2.10, C 2.11, O 2.13, O 2.15", "guest's_Bader_charge_e": 1.79, "cell's_moment_μB": 1.0, "guest's_Hirshfeld_moment_μB": 0.94, "highest_filled_level": {"over_the_film's_valence_edge_eV": 2.1, "share_on_the_guest": 0.83}, "lowest_empty_level": {"over_the_film's_valence_edge_eV": 3.46, "share_on_the_guest": 0.79}, "atoms_within_3.6_Å_of_the_guest_xyz": "H -0.45 -1.46 0.82; O 1.83 0.80 0.64; C -1.25 1.22 -1.19; O 0.87 -1.32 -1.43; O -0.26 1.08 1.85; H -0.65 1.63 -2.01; H -1.67 2.04 -0.62; O -1.70 -1.43 -1.82; Si 1.32 1.54 2.06; Si -2.48 0.03 -1.82; O -2.65 0.20 1.58; Si -0.34 -2.16 -2.28; Si 2.47 -1.80 -1.26; Si -1.71 0.90 2.69; H 2.07 -2.42 1.06; Si 3.24 0.96 -0.27; O 3.32 -0.42 -1.10"}}}, "+2": {"mean_from_its_crystal_eV": {"r²SCAN": 2.41, "r²SCAN+rVV10": 2.21, "PBEsol": 3.06}, "mean_from_the_free_atom_eV": {"r²SCAN": -2.23, "r²SCAN+rVV10": -2.66, "PBEsol": -2.76, "HSE06": -2.56, "DD-PBE0": -3.11}, "r²SCAN_lowest_sites": {"cell 1": {"from_its_crystal_eV": 1.82, "charge_correction_in_that_eV": 2.14, "film's_bonds_changed": "none", "neighbours_Å": "O 2.19, O 2.19, O 2.26, O 2.30, O 2.31, O 2.52, O 2.57", "guest's_Bader_charge_e": 1.61, "cell's_moment_μB": 2.0, "guest's_Hirshfeld_moment_μB": 1.73, "highest_filled_level": {"over_the_film's_valence_edge_eV": 0.8, "share_on_the_guest": 0.85}, "lowest_empty_level": {"over_the_film's_valence_edge_eV": 2.58, "share_on_the_guest": 0.81}, "atoms_within_3.6_Å_of_the_guest_xyz": "O -1.56 0.26 1.51; O 1.68 0.88 -1.08; O -0.94 -1.11 -1.72; O 1.94 -1.22 0.22; O 0.79 0.94 1.96; O -1.74 1.20 -1.37; O -0.15 -2.47 0.68; Si 2.88 0.05 -0.27; Si -2.39 -0.28 -1.66; Si -0.67 0.90 2.77; Si 1.28 -2.71 -0.10; O -3.17 -0.70 -0.30; Si -2.93 -0.69 1.32; O 1.02 -2.78 -1.70; Si -0.10 -2.17 -2.71; O 0.21 2.76 -2.11; Si 1.75 2.29 -2.01; O 3.24 0.90 1.05"}, "cell 2": {"from_its_crystal_eV": 2.9, "charge_correction_in_that_eV": 2.1, "film's_bonds_changed": "none", "neighbours_Å": "O 2.15, O 2.18, O 2.19, H 2.27, O 2.29, O 2.82", "guest's_Bader_charge_e": 1.62, "cell's_moment_μB": 2.0, "guest's_Hirshfeld_moment_μB": 1.74, "highest_filled_level": {"over_the_film's_valence_edge_eV": 0.2, "share_on_the_guest": 0.83}, "lowest_empty_level": {"over_the_film's_valence_edge_eV": 1.83, "share_on_the_guest": 0.79}, "atoms_within_3.6_Å_of_the_guest_xyz": "O -0.22 1.71 -1.29; O -1.15 -0.99 -1.56; O 1.23 -1.03 1.49; H 0.19 1.77 1.41; O 2.24 0.20 -0.43; H -1.51 1.17 1.67; C -0.89 1.99 1.30; O -2.69 -0.70 0.46; Si 2.56 -1.18 0.47; Si -1.29 2.63 -0.41; Si -2.37 -1.79 -0.73; H 1.28 -2.87 -0.77; Si 0.55 1.74 -2.79; O 0.27 0.25 -3.38; O -1.64 -3.05 -0.07; Si -0.88 -0.88 -3.24; Si 0.83 -1.55 3.06; C 2.34 -2.66 -0.60; H -1.01 2.80 2.03"}, "cell 3": {"from_its_crystal_eV": 2.52, "charge_correction_in_that_eV": 2.13, "film's_bonds_changed": "none", "neighbours_Å": "O 2.19, O 2.20, O 2.20, H 2.20, O 2.21, O 2.38", "guest's_Bader_charge_e": 1.59, "cell's_moment_μB": 2.0, "guest's_Hirshfeld_moment_μB": 1.76, "highest_filled_level": {"over_the_film's_valence_edge_eV": 0.31, "share_on_the_guest": 0.84}, "lowest_empty_level": {"over_the_film's_valence_edge_eV": 2.11, "share_on_the_guest": 0.74}, "atoms_within_3.6_Å_of_the_guest_xyz": "O -1.37 -0.69 -1.56; O 2.05 0.42 0.67; O 0.94 -1.49 -1.31; H -0.56 2.06 -0.55; O 0.07 1.37 1.74; O -2.05 0.22 1.20; C -1.20 2.09 -1.45; Si -0.39 -1.82 -2.28; Si 1.70 1.36 2.02; Si -1.44 1.16 2.43; Si -2.31 0.66 -1.89; H -1.15 -2.35 2.05; H -0.56 2.35 -2.30; H 0.49 -2.17 2.73; Si 3.53 0.30 -0.14"}}}}, "doubts": ["The cells are too small for a higher charge, which may be stabler.", "Some of these results are doubtful; see the notes after them."], "notes_on_the_results": {"doubts": ["No lower charge than the stablest was tried.", "At charge 0, the cells' sites rank quite differently in PBEsol and DD-PBE0 than in r²SCAN, so the mean there is probably too high, and its levels unsure."]}, "run_times": ["the guest's starting places, by geometry alone, 3 runs: 29 to 36 s each on 4 vCPUs (Intel Xeon).", "relaxations with a learned potential, and not DFT, 18 runs (144 atoms): 8 to 37 s each on one shared H100.", "relaxations at each charge, in r²SCAN at the searches' cutoff, in our DFT code, 3 runs (144 atoms): 177 to 201 s each on one H100.", "single points in r²SCAN, then r²SCAN+rVV10, then PBEsol, with the search for lower states, in our DFT code, 12 runs (143 to 144 atoms): 48 to 270 s each on 8 vCPUs (AMD EPYC, AMD EPYC 9755, Intel Xeon).", "single points in HSE06, then DD-PBE0, with the search for lower states, in our DFT code, 3 runs (143 atoms): 13 to 17 s each on one H200.", "relaxations at each charge, in r²SCAN at the searches' cutoff, in our DFT code, 2 runs (144 atoms): 756 to 1,046 s each on 4 vCPUs (AMD EPYC 9755).", "single points in HSE06, then DD-PBE0, with the search for lower states, in our DFT code, 9 runs (144 atoms): 28 to 39 s each on one H100.", "relaxations of the film with the guest taken out, in r²SCAN at the searches' cutoff, in our DFT code, 3 runs (143 atoms): 343 to 593 s each on 4 vCPUs (AMD EPYC 9755).", "single points in r²SCAN, with the search for lower states, in our DFT code, 3 runs (143 atoms): 42 to 54 s each on 8 vCPUs (AMD EPYC 9755).", "the free atom in r²SCAN, in our DFT code (1 atoms): 245 s on 8 vCPUs (AMD EPYC).", "the free atom in r²SCAN+rVV10, in our DFT code (1 atoms): 95 s on 8 vCPUs (AMD EPYC).", "the free atom in PBEsol, in our DFT code (1 atoms): 60 s on 8 vCPUs (AMD EPYC).", "the free atom in HSE06, in our DFT code (1 atoms): 80 s on 8 vCPUs (AMD EPYC).", "the free atom in DD-PBE0, in our DFT code (1 atoms): 124 s on 8 vCPUs (AMD EPYC).", "the guest's own crystal, relaxed in r²SCAN, in our DFT code (2 atoms): 14 s on 8 vCPUs (AMD EPYC).", "the guest's own crystal, relaxed in r²SCAN+rVV10, in our DFT code (2 atoms): 18 s on 8 vCPUs (AMD EPYC).", "the guest's own crystal, relaxed in PBEsol, in our DFT code (2 atoms): 10 s on 8 vCPUs (AMD EPYC)."]}